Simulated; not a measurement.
{"formula": "Rh5Pt4", "space_group": "I4/mmm", "property": "electric field gradients and quadrupole couplings", "method": {"name": "r²SCAN", "program": "dft", "known_error": "In our tests on 74 crystals, none a known magnet or with a U, 83 quadrupole couplings lay typically 10% from the measured ones, but small ones can be far off, and in four salts with nearly degenerate d orbitals Fe's Mössbauer splittings were mostly 1.6 to 3 times too large."}, "notes": ["Spin–orbit coupling is left out, which can move the gradients at and beside Pt. In our tests it moved some heavy elements' by next to nothing, and Bi's in Bi₂Se₃ by over half.", "The gradients are those of the magnetic state, whose order, uneven filling of the orbitals or slight distortion can give a site a gradient or an asymmetry that the structure's symmetry forbids.", "The remaining notes are on the crystal's structure and ground state.", "The magnetic orders were compared without spin–orbit coupling, which is strong on Rh, and can change which is lowest."], "caution": "Some of these results are doubtful; see the notes after them.", "structure": {"cell": {"a": 8.204, "c": 3.862}, "sites": [["Rh", "2a", 0, 0, 0], ["Rh", "8h", 0.3358, 0.3358, 0], ["Pt", "8i", 0.3282, 0, 0]], "relaxed_in": "r²SCAN", "starting_structure": "a calculated one from the Alexandria database"}, "values": {"sites": null}, "ground_state": {"method": "r²SCAN", "program": "dft", "energy_above_hull_meV_per_atom": 5, "magnetic_order": "ferromagnetic", "kind_of_order_is_decided_in_this_method": false}, "notes_on_the_results": {"notes": ["The gradients are for atoms at rest. Vzz is the tensor's principal value of largest size, in 10²¹ V/m², and η its asymmetry. A site's number counts its element's sites in the structure's order. None is given as a value, since a gradient at Pt didn't settle.", "The gradient at Pt didn't settle, since its Vzz of about +0.39 changes by 0.17 on a coarser mesh of k-points.", "Vzz at other sites: Rh1 +1.51, Rh2 −0.95 (with η = 0.99, so of unsure sign).", "At another element's site that isn't called unsure, a coarser mesh of k-points may change the gradient by up to a quarter, or by 0.04 × 10²¹ V/m² where it is small.", "The remaining notes are on the crystal's structure and ground state.", "The magnetic order is undecided, since the lowest states are too close to rank with confidence. DFT often gives a metal weak moments that the real one lacks, so this one's may not be real."]}, "run_times": {"this_property": ["r²SCAN single point with electric field gradients, 2 runs (9 atoms, spin-polarised, 800 eV cutoff): 2.0 min (1,536 k-points) and 2.0 min (3,000 k-points) on 16 vCPUs."]}}